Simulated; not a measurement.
{"defect": "interstitial F", "place": "4.8 Å into the amorphous Al₂O₃ from interface 1, amorphous InGaZnO₄ under amorphous Al₂O₃", "stack": "amorphous Al₂O₃ on amorphous InGaZnO₄", "series": ["interstitial F in a stack of amorphous Al₂O₃ on amorphous InGaZnO₄, by its depth at interface 1, amorphous InGaZnO₄ under amorphous Al₂O₃"], "model": "The clean cell has 270 atoms and is 11.0 × 11.0 Å in the plane. It repeats 14 Å of amorphous InGaZnO₄ and 11 Å of amorphous Al₂O₃, with no vacuum. The periodic stack has 14 Å of amorphous InGaZnO₄ and 11 Å of amorphous Al₂O₃, with two abrupt interfaces and no hydrogen. Both glasses were melted and quenched together, with walls to keep their cations from mixing, on the learned potential NEP89, and then annealed on the learned potential PET-MAD, while a restraint kept the layers from polarising along the normal. This one was chosen from 8 that r²SCAN relaxed, by their energies, gaps, built-in fields and odd coordinations. r²SCAN aged it by keeping whichever of 630 local disturbances lowered it, and relaxed its atoms and its period at a fixed area. The disorder of so small a cell leaves a built-in field of about 0.4 V/nm in the amorphous InGaZnO₄, in r²SCAN. It is one model of many possible local structures.", "method": "Plane-wave PAW DFT in our DFT code, with waves that fade out about a cutoff of 510 eV and end at 561, the one k-point (¼, ¼, ¼) and 0.01 eV of Gaussian smearing. The meta-GGA r²SCAN and the screened hybrid HSE06 each relaxed all the atoms, at a fixed lattice. The learned potential PET-MAD, which knows no charge, relaxed 104 starts near this site and proposed 32 forms. Rough neutral single points, and then the relaxed states' orbitals, suggested which charges could be stable with the Fermi level between about 0.0 and 4.2 eV on HSE06's scale below. No charge past ±4 was tried, nor past ±2 in a cell that differs from the clean one only by an O atom or an added H. r²SCAN relaxed the likeliest forms, and some that were built by rule, with the charge +1, 0 or −1. In each charge that it held, it also relaxed any new form among the lowest two that another learned potential found from those forms and 32 or more distortions. That search had two rounds, whose starts and forms are counted together, repeats included. The second had more and other distortions, and handed up to twice as many forms to r²SCAN. HSE06 relaxed the lowest of them and further starts, with the charge −1. Each charge's lowest state was then solved again, in every functional, with a free spin and a search for lower electronic states. A charge counts only if it stays at the defect. Its periodic images are removed by this study's own solution of Komsa and Pasquarello's model, with a Gaussian charge and a fitted dipole between layers of calculated permittivity, lined up at the far atoms. As a check, HSE06 relaxed each state again in a cell of twice the area, without that search. A layer's band edges are calculated apart, in the same functional on a k-mesh, and lined up by the potential at its inner atoms. They are the bulk material's, and lack a thin layer's confinement, though a monolayer's are those of the lone sheet. A crystal's have r²SCAN's shift from spin–orbit coupling, which nothing else has, and a glass's lie in the tails of its bands. No energy has vibrations or temperature.", "known_errors": "Against 10 measured levels of dangling bonds at Si and SiC under SiO₂, HSE06 was 0.58 eV off on average (28% of the gap). That failed our check, as it did no better between like cases than predicting no change. On Si its +1/0 levels were on average 0.31 eV too low (28%), and its 0/−1 levels 0.13 eV too high (12%). On SiC those of a C adatom over a second-layer C, which may not be the measured centre, were 2.01 eV too high (62%). Against 46 measured levels of main-group defects in bulk crystals, placed in the middle of such stacks' channels, HSE06 gave a value for 43, and was 0.13 eV off on average (7% of the gap). That missed our marks, but beat predicting no change between like cases. Against 24 measured levels of transition metals placed likewise, HSE06 was 0.18 eV off on average (13% of the gap). That passed our check. Against 9 measured levels in insulators, which are less surely assigned, HSE06 gave a value for 7, and was 0.54 eV off on average (8% of the insulator's calculated gap), mostly too low. That missed our marks, but beat predicting no change between like cases. Against 36 measured valence offsets at insulators, HSE06 was 0.73 eV off on average (36% of their size), mostly too low. That missed our marks, but beat predicting no change between like cases. HSE06's isotropic hyperfine couplings were a median of 22% from 9 measured ones. That missed our marks, but beat predicting no change between like cases. This stack's HSE06 barrier for holes from amorphous InGaZnO₄ into amorphous Al₂O₃, as a mean over its interfaces, is 1.21 eV (127%) under one laboratory's measurement, and has the opposite sign, so which side's band edge is the higher is probably wrong here. A 4×4 k-mesh moved r²SCAN's formation energies of seven defects by up to 0.03 eV (about 1%) in a stack on Si that is 12 Å wide, and a Si vacancy's by 0.18 eV (about 5%) in one of 11 Å. The search for forms had one round unless the method says two, and it can miss a lower one, above all in a glass. After one round, a harder search put some charge over 0.1 eV lower in r²SCAN in 18 of 70 random defects, by 0.55 eV on average (19% of those formation energies) and up to 1.3. After two, a third round did so in 8 of 50 others, by 0.47 eV on average (23% of those formation energies) and up to 1.0. A state with fewer than two unpaired electrons had our DFT code's light search for lower electronic states, and its standard one lowered none of 180 such states. In 139 defects, VASP's r²SCAN levels on the same structures differed by 0.02 eV on average (0.8% of the first layer's HSE06 gap).", "notes": ["Other charges were tried only in r²SCAN, which gave none that HSE06 took up. This cell can't show a shallow level.", "The defect may have further levels in its own layer's wider gap, since a charge whose orbital lies in the bands of amorphous InGaZnO₄ can't be kept on it here.", "In HSE06 the valence band of amorphous Al₂O₃ reaches into the gap of amorphous InGaZnO₄, to 0.22 eV, so a level or a Fermi level under that lies in that band."], "conventions": "Edges, levels and orbitals count from each functional's own valence edge of amorphous InGaZnO₄, where that layer comes nearest to the defect. A formation energy has the Fermi level there, and exchanges atoms with F₂ molecules. Atoms keep their numbers in the clean stack. The near atoms' places count from the defect's centre, with z across the layers. Each is at its periodic image nearest that, so a bond may cross the cell's edge. An IAO charge is an atom's charge in our DFT code's intrinsic atomic orbitals.", "band_edges_eV": {"HSE06": {"amorphous InGaZnO₄": {"valence": 0.0, "conduction": 2.62}, "amorphous Al₂O₃": {"valence": 0.22, "conduction": 5.66}}, "HISS": {"amorphous InGaZnO₄": {"valence": 0.0, "conduction": 3.55}, "amorphous Al₂O₃": {"valence": 0.15, "conduction": 6.66}}, "TASK": {"amorphous InGaZnO₄": {"valence": 0.0, "conduction": 2.47}, "amorphous Al₂O₃": {"valence": 0.11, "conduction": 6.23}}, "r²SCAN": {"amorphous InGaZnO₄": {"valence": 0.0, "conduction": 1.51}, "amorphous Al₂O₃": {"valence": 0.19, "conduction": 4.56}}}, "lowest held charges as the Fermi level rises through the gap of amorphous InGaZnO₄": {"HSE06": ["−1"], "HISS": ["−1"], "TASK": ["−1"], "r²SCAN": ["−1"]}, "charge_states": [{"charge": "−1", "formation_energy_eV": {"HSE06": -0.11, "HISS": 0.27, "r²SCAN": -1.33}, "in_HSE06": {"net_spin_moment_mu_B": 0, "atoms": [{"atom": "F271", "bonds_angstrom": {"Al154": 1.853, "Al161": 1.897}, "bond_angles_degrees": [100.0], "iao_charge": -0.51}, {"atom": "In25", "bonds_angstrom": {"O106": 2.127, "O225": 2.144, "O229": 2.195, "O122": 2.202, "O204": 2.338}, "iao_charge": 1.32, "iao_charge_in_the_clean_stack": 1.31}, {"atom": "O117", "bonds_angstrom": {"Ga8": 1.856, "In39": 2.172, "In31": 2.281}, "bond_angles_degrees": [89.2, 107.4, 132.6], "iao_charge": -0.84, "iao_charge_in_the_clean_stack": -0.82}, {"atom": "In39", "bonds_angstrom": {"O218": 2.068, "O102": 2.072, "O70": 2.126, "O117": 2.172, "O261": 2.208}, "iao_charge": 1.23, "iao_charge_in_the_clean_stack": 1.25}, {"atom": "O72", "bonds_angstrom": {"Ga1": 1.84, "Ga2": 1.876, "In21": 2.396}, "bond_angles_degrees": [110.9, 116.1, 117.8], "iao_charge": -0.8, "iao_charge_in_the_clean_stack": -0.8}, {"atom": "O82", "bonds_angstrom": {"Al172": 1.839, "Al149": 1.854, "Al153": 1.866}, "bond_angles_degrees": [96.0, 97.0, 123.3], "iao_charge": -0.89, "iao_charge_in_the_clean_stack": -0.87}, {"atom": "Al171", "bonds_angstrom": {"O210": 1.797, "O229": 1.85, "O228": 1.876, "O134": 1.877, "O205": 1.881}, "iao_charge": 1.28, "iao_charge_in_the_clean_stack": 1.25}, {"atom": "Al154", "bonds_angstrom": {"O215": 1.776, "O79": 1.782, "O205": 1.823, "F271": 1.853, "O98": 2.082}, "iao_charge": 1.36, "iao_charge_in_the_clean_stack": 1.32}], "new_bonds_angstrom": {"In25–O204": 2.34, "In39–O117": 2.17, "Al154–F271": 1.85, "Al161–F271": 1.9}, "broken_bonds_angstrom": {"In25–O117": 2.78, "In39–O72": 3.04, "O82–Al171": 2.6, "Al154–O210": 2.44}, "largest_move_of_a_host_atom_angstrom": {"within 5 Å": 0.58, "beyond": 0.71}, "included_correction_for_periodic_images_eV": 0.05, "near_atoms_angstrom": {"F271": [0.0, 0.0, 0.0], "Al154": [1.53, -0.08, -1.05], "Al161": [0.79, 0.2, 1.71], "O79": [2.3, 0.44, 0.47], "O71": [0.78, -1.69, 1.53], "O215": [0.46, -0.37, -2.44], "O217": [0.7, 2.04, 1.48], "O98": [1.29, 1.92, -1.56], "O255": [-0.91, 0.15, 2.69], "O137": [-0.99, -2.52, -1.08], "Al145": [-0.18, -2.9, 0.52], "O125": [-1.82, 2.32, 0.95], "Al174": [1.96, 2.39, 0.27], "O202": [-2.83, 0.81, -1.19], "Al164": [-0.71, -1.71, -2.62], "Al175": [-2.32, 1.06, 2.08], "O205": [2.58, -1.51, -1.45], "Al153": [-2.8, 0.6, -2.97], "O210": [3.69, 0.83, -1.7], "Al171": [4.22, -0.84, -2.11], "O228": [5.03, -0.84, -0.42], "Al172": [-3.97, -1.89, -2.87], "O122": [2.55, -4.02, -2.69], "O82": [-4.5, -0.16, -3.15], "O134": [4.05, -0.6, -3.96], "O229": [5.1, -2.46, -2.28], "O106": [2.63, -2.26, -5.22], "In25": [4.1, -3.27, -4.06], "O204": [-4.85, -2.25, -4.51], "Al149": [-5.32, -0.44, -4.79], "O225": [4.22, -5.39, -4.41], "Ga8": [-4.45, -3.15, -6.06], "In31": [3.91, -1.46, -7.24], "O117": [4.85, -3.48, -6.73], "O70": [2.7, -2.72, -8.35], "O102": [4.45, 4.92, -7.72], "In39": [4.14, -4.25, -8.64], "Ga2": [4.72, 3.49, -8.89], "O218": [-5.28, -3.42, -9.69], "O261": [3.19, -4.02, -10.61], "O72": [4.91, 4.46, -10.48], "Ga1": [-4.39, 4.8, -11.08], "In21": [3.49, 3.79, -12.3]}}, "change of HSE06's formation energy in a cell of twice the area, eV": 0.02, "higher_forms_without_the_electronic_search": {"r²SCAN": [{"eV_higher": 0.28, "net_spin_moment_mu_B": 0, "new_bonds_angstrom": {"Al161–F271": 1.76}}, {"eV_higher": 0.44, "net_spin_moment_mu_B": 0, "new_bonds_angstrom": {"O79–Al165": 1.92, "Al154–F271": 1.89, "Al161–F271": 1.81, "Al170–O222": 2.18}, "broken_bonds_angstrom": {"O79–Al174": 2.75, "O82–Al171": 2.45, "O97–Al165": 3.12, "Al165–O222": 3.34}}, {"eV_higher": 0.6, "net_spin_moment_mu_B": 0, "new_bonds_angstrom": {"O71–Al165": 1.82, "Al145–F271": 1.8, "Al161–F271": 2.01, "Al170–O222": 2.22}, "broken_bonds_angstrom": {"O71–Al145": 2.87, "O97–Al165": 3.0, "Al165–O222": 3.32}}, {"eV_higher": 0.73, "net_spin_moment_mu_B": 0, "new_bonds_angstrom": {"Al145–F271": 2.01, "Al154–F271": 1.83, "Al183–F271": 1.87}, "broken_bonds_angstrom": {"O98–Al154": 2.54}}, {"eV_higher": 0.78, "net_spin_moment_mu_B": 0, "new_bonds_angstrom": {"O86–Al185": 2.13, "Al159–F271": 1.78, "Al183–F271": 2.2, "Al187–O249": 1.89}, "broken_bonds_angstrom": {"O97–Al187": 2.68, "Al159–O249": 2.36}}, {"eV_higher": 0.91, "net_spin_moment_mu_B": 0, "new_bonds_angstrom": {"Al159–F271": 1.73}}]}}], "charges_tried_and_not_held": {"r²SCAN": {"0": "the charge or a change of bonds went elsewhere in the stack"}}, "agreement_of_the_functionals": {"formation_energies_of_one_sign": "0 of 1"}, "run_times": ["r²SCAN relaxation in our DFT code (270 atoms): 71 s on 16 vCPUs (AMD EPYC).", "search of the defect's forms with the learned potential PET-MAD, 2 runs (271 atoms): 366 to 773 s each on 16 vCPUs (AMD EPYC).", "r²SCAN single point with a search for lower states in our DFT code (270 atoms): 135 s on 16 vCPUs (AMD EPYC).", "r²SCAN rough single points on the proposed forms in our DFT code, 8 runs (271 atoms): 183 to 224 s each on 16 vCPUs (AMD EPYC 9755, Intel Xeon 6975P-C).", "r²SCAN relaxation in our DFT code, 13 runs (270 to 271 atoms): 11 to 42 s each on one H100.", "relaxations with a learned potential, and not DFT, 3 runs (271 atoms): 10 to 18 s each on one shared H100.", "r²SCAN single point with a search for lower states in our DFT code, 3 runs (271 atoms): 13 to 16 s each on one H100.", "HSE06 relaxation in our DFT code (270 atoms): 19 s on one H200.", "HSE06 single point with a search for lower states in our DFT code (270 atoms): 35 s on one H200.", "HSE06 relaxation in our DFT code, 2 runs (271 to 541 atoms): 20 to 45 s each on one H100.", "HSE06 single point with a search for lower states in our DFT code (271 atoms): 43 s on one H100.", "HISS single point with a search for lower states in our DFT code, 2 runs (270 to 271 atoms): 58 to 63 s each on one H100.", "TASK single point with a search for lower states in our DFT code (271 atoms): 18 s on one H100.", "TASK single point with a search for lower states in our DFT code (270 atoms): 129 s on 16 vCPUs (AMD EPYC).", "HSE06 relaxation in our DFT code (540 atoms): 555 s on 60 vCPUs (Intel Xeon)."]}